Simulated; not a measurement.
{"step": "O2* → 2 O*", "covered_by": "tmm*, 3 in the cell, or 2.9 a nm²", "abbreviations": {"tmm": "trimethylenemethane, C4H6"}, "face": "Ru(0001)", "about": "Part of a network of reactions for the thermal atomic layer deposition of Ru on itself. The slab was cut from the crystal at rev-vdW-DF2's lattice (a = 2.711, c = 4.276 Å), and is 6.4 Å thick, with its lowest 50% of atoms held. In rev-vdW-DF2's tests of this slab with Cl, CO and an adatom, a finer k-mesh than the energies' moved an energy of adsorption by up to 0.01 eV (0.5%), a wider cell (where the site was the same) by 0.01 eV (0.6%), and more held layers by 0.07 eV (3.3%), where the percentages are of those energies' mean size.", "method": "Plane-wave PAW DFT in our DFT code. rev-vdW-DF2 made the structures and vibrations, from starts that learned potentials proposed, and r²SCAN+rVV10, optB88-vdW and RPBE are single points on those structures. optB88-vdW is close kin to rev-vdW-DF2, so their agreement shows little. RPBE has no dispersion, so it binds large fragments too weakly, to the slab and to each other. A star marks what is adsorbed. Energies are electronic, with no zero-point energy unless they say so. PET-MAD ran with D3 dispersion. The slab is Ru64, with its lowest 32 atoms held, in a cell of 1.02 nm² by 22.5 Å, with a dipole correction. Its k-mesh is 2×2 shifted for structures and 3×3 shifted for energies, which are extrapolated from a Gaussian smearing of 0.2 eV. Each energy had a search for lower electronic states. rev-vdW-DF2's also tested for a magnet, and the other methods have spin only where it found one. In a bond or a structure the slab's atoms are marked (s) and the layer's (l), and z is from the slab's highest atom under the layer alone. Atoms count as bonded within 1.22 times the sum of their covalent radii plus 0.1 Å, and hollows of different stacking aren't told apart. Wavenumbers are with the slab held still, so by the reduced mass the stretch of a bond to one of its atoms is too low, by up to about half where that atom is much the lighter. The layer is held still too, so the stretch of a heavy atom's bond to one of its light atoms can be several times too low. The layer's copies are spectators, and whatever the equation names is added to them. Every structure has that same count, which stay whole on the slab but are arranged anew, and its energy is taken against the layer alone, as its own search arranged it, which needn't be the lowest way. What is added can squeeze the spectators into the rest of a small cell, which can cost more than on a wide face at this coverage. Only a metal atom that is added, bare or in a complex, may bond to spectators, and not if one of its ligands is their like. Any other bond to one counts as another species, and so as another step. Whether such a layer would form, or last at a process's temperature, isn't tested here. Each reactant and product is at its lowest found, in a cell of its own with the whole layer. But O2* was sought by landing the free molecule, so a lower form may lie behind a barrier. A path may pass through such a form, and the values still count from the given one.", "the_layer_alone_in_rev-vdW-DF2": {"copies_by_their_bonds": {"C to 1 Ru (×3)": 2, "C to 1 Ru (×4)": 1}}, "search": "The learned potential PET-MAD began 18 scans and 40 guesses with the bonds half made, tried tops in 112 further arrangements of the spectators, and refined the lowest. DFT tried 4 of its lowest paths, and a lower one may exist. Moves between sites, of the spectators too, are taken to be faster than the step.", "known_errors": ["Against 15 barriers of small molecules on Ru, Rh, Ir and NiAl, derived from measurements (three are those of functionals that match molecular beams, one of them RPBE), the mean absolute error was 0.41 eV (46% of the mean size) in rev-vdW-DF2, 0.50 (55%) in r²SCAN+rVV10, 0.35 (39%) in optB88-vdW and 0.16 (18%) in RPBE. On average rev-vdW-DF2 put the 7 from the gas 0.56 eV (77%) too low, the 5 splittings on the surface 0.29 eV (31%) too low and the 3 recombinations 0.28 eV (22%) too high. In rev-vdW-DF2, 29 differences between them of over 0.2 eV (0.87 on average) were 58% off, and 86% had the right sign. So rev-vdW-DF2 missed our pass mark (0.2 eV and 25%, with differences under 50% off and 85% right in sign). RPBE met it. Trends between faces are barely tested. No measured case had a halogen, a precursor or a large ligand, or was on Mo or a silicide.", "That check is of clean faces. Among spectators only two values were checked, water's binding among O on Ru and CO's barrier to burning among O on Rh (with 0.44 of a layer, against the measured 0.5), and the mean absolute error was 0.18 eV (20% of the mean size) in rev-vdW-DF2, 0.33 (37%) in r²SCAN+rVV10, 0.18 (21%) in optB88-vdW and 0.27 (30%) in RPBE. These are too few for a pass.", "A lower arrangement may exist. A fragment that is no step's reactant has seldom had such a start.", "Of 161 random states and tops on covered faces, a search twice as long from another seed found one lower by over 0.1 eV for 29 (18%), by 1.12 eV at most, and only a higher one for 25. It found one for 1 of the 2 that had none.", "In 14 random cases with no spin in the narrower cells, VASP's r²SCAN+rVV10 gave the saddles' heights over their two ends within 0.008 eV of this program's on average (1.0% of their mean size), and 0.04 eV at worst."], "outcome": "On the lowest proposed path DFT found no saddle, and its start relaxed straight to the products. The top is no stationary point: DFT relaxed it with its reacting coordinates held where PET-MAD's path was highest, and with springs on any other bond within the adsorbate that was about to part.", "top_above_the_reactants_eV": {"covered": {"rev-vdW-DF2": -0.09, "r²SCAN+rVV10": -0.1, "optB88-vdW": -0.11, "RPBE": -0.12, "range": "0.03 eV, 29% of their mean size (0.02 eV without RPBE)"}}, "top_above_the_free_molecule_eV": {"covered": {"rev-vdW-DF2": -2.34, "r²SCAN+rVV10": -2.35, "optB88-vdW": -2.37, "RPBE": -1.15, "range": "1.22 eV, 59% of their mean size (0.03 eV without RPBE)", "signs": "agree"}}, "top_above_the_products_eV": {"covered": {"rev-vdW-DF2": 3.44, "r²SCAN+rVV10": 3.66, "optB88-vdW": 3.41, "RPBE": 3.27, "range": "0.39 eV, 11% of their mean size (0.25 eV without RPBE)"}}, "reaction_energy_eV": {"covered": {"rev-vdW-DF2": -3.52, "r²SCAN+rVV10": -3.76, "optB88-vdW": -3.52, "RPBE": -3.39, "range": "0.37 eV, 10% of their mean size (0.24 eV without RPBE)", "signs": "agree"}}, "rates": {"about": "By transition-state theory, at kT/h over the highest in free energy of the top and the two sides, with no tunnelling, diffusion or count of equivalent paths. Where two fragments meet, a constant is per site, and is to be multiplied by both coverages. The adsorbate's atoms vibrate harmonically on a rigid slab, with imaginary modes and those under 50 cm⁻¹ raised to that, which understates the entropy of what is loosely bound. They leave out the layer's own vibrations and the entropy of its arrangements.", "°C": [200, 300, 400], "forward": "In every method its free energy only falls, so it's at the theory's ceiling of kT/h, about 1e13 per s.", "backward": {"rev-vdW-DF2_zero_point_change_to_the_top_eV": -0.04, "rev-vdW-DF2_prefactor_over_the_top_at_300_°C_per_s": "1.7e+13", "log10_rate_constant_per_s": {"rev-vdW-DF2": [-23.9, -17.3, -12.6], "r²SCAN+rVV10": [-26.4, -19.3, -14.4], "optB88-vdW": [-23.8, -17.2, -12.6], "RPBE": [-22.4, -16.1, -11.6], "range": [4.0, 3.2, 2.8], "range_without_RPBE": [2.6, 2.1, 1.8]}}, "from_the_gas": {"about": "Of an ideal gas that is trapped at every collision, and then either leaves or takes this step, on 15 sites a nm². It assumes a free way to where the path begins, which may be a ready hole in the layer, so the real chance may be orders of magnitude lower.", "collisions_per_site_and_s_at_10_Pa": [14000.0, 13000.0, 12000.0], "log10_chance_per_collision_if_the_way_in_is_free": {"rev-vdW-DF2": [0.0, 0.0, 0.0], "r²SCAN+rVV10": [0.0, 0.0, 0.0], "optB88-vdW": [0.0, 0.0, 0.0], "RPBE": [0.0, 0.0, 0.0], "range": [0.0, 0.0, 0.0], "range_without_RPBE": [0.0, 0.0, 0.0]}}}, "in_rev-vdW-DF2": {"apart": {"O2*": "O to 1 Ru; O to 2 Ru", "O*": "O to 3 Ru"}, "along_the_path": {"top": {"eV_against_the_top_on_the_structures_mesh": 0.0, "parting_O1–O2_Å": 1.5, "bonded": "O to 1 Ru; O to 2 Ru"}, "after": {"eV_against_the_top_on_the_structures_mesh": -2.78, "parting_O1–O2_Å": 2.85, "bonded": "O to 3 Ru (×2)"}}, "at_the_top": {"bonds_to_the_slab_Å": {"O1–Ru(s)": [2.0], "O2–Ru(s)": [2.12, 2.15]}, "own_bonds_Å": {"O1–O2": 1.5}, "bader_charge_e": -1.01, "bader_charges_e": {"O1": -0.49, "O2": -0.52}, "work_function_eV": {"the_layer_alone": 4.04, "with_it": 4.39}, "wavenumbers_cm-1": "177 182 260 324 446 546", "to_the_nearest_spectators_Å": ["O1–H(l) 2.27", "O2–H(l) 2.46", "O1–H(l) 2.63"], "structure_Å": "O1 0.00 0.00 1.80; O2 -0.25 -1.47 1.62; Ru(s) -0.29 0.71 -0.05; Ru(s) -1.62 -1.63 -0.04; Ru(s) 0.98 -1.66 -0.09; H(l) -2.16 0.00 2.48; H(l) 1.58 -2.88 2.46; H(l) 1.25 2.20 2.54"}}, "notes": ["On the clean face's lowest proposed path DFT found no saddle, as it only falls towards the products, so there is no top to compare.", "Where a top lies below the reactants or the products, the barrier is only the rise to the higher of those."], "doubts": ["The barrier to getting through the layer from the gas has no estimate here, and may be what limits this step.", "Some of these results are doubtful; see the notes after them."], "notes_on_the_results": {"doubts": ["In rev-vdW-DF2 3 of 6 starts of O2* didn't stay as they were. The lowest of those became 2 O*, 2.86 eV below the given state, which may be short-lived.", "Another path has a saddle in rev-vdW-DF2, at +0.12 eV from this top."]}, "run_times": ["a search for a fragment's layers with the learned potential PET-MAD (124 atoms): 1,843 s on 16 vCPUs (AMD EPYC).", "anneals by molecular dynamics, and relaxations with a learned potential, and not DFT (94 atoms): 102 s on one shared H100.", "relaxations with a learned potential, and not DFT (94 atoms): 1 s on one shared H100.", "rev-vdW-DF2 relaxation of a slab in our DFT code, 4 runs (94 atoms): 94 to 155 s each on 16 vCPUs (AMD EPYC).", "rev-vdW-DF2 single point on a slab in our DFT code, with a search for lower electronic states, 4 runs (94 to 96 atoms): 39 to 496 s each on 16 vCPUs (AMD EPYC, Intel Xeon).", "a search for a fragment's poses with the learned potential PET-MAD (66 atoms): 117 s on 16 vCPUs (AMD EPYC).", "a search for a step's saddles with the learned potential PET-MAD, 2 runs (66 to 96 atoms): 475 to 1,204 s each on 16 vCPUs (AMD EPYC).", "a search for a fragment's poses among spectators with the learned potential PET-MAD (96 atoms): 266 s on 16 vCPUs (AMD EPYC).", "rev-vdW-DF2 search for a saddle and its ends in our DFT code, with the learned potential PET-MAD choosing the steps (96 atoms): 754 s on 16 vCPUs (AMD EPYC).", "r²SCAN+rVV10 single point on a slab in our DFT code, with a search for lower electronic states, 2 runs (94 to 96 atoms): 333 to 462 s each on 16 vCPUs (Intel Xeon).", "optB88-vdW single point on a slab in our DFT code, with a search for lower electronic states, 2 runs (94 to 96 atoms): 66 to 70 s each on 16 vCPUs (Intel Xeon).", "RPBE single point on a slab in our DFT code, with a search for lower electronic states, 2 runs (94 to 96 atoms): 52 to 53 s each on 16 vCPUs (Intel Xeon).", "rev-vdW-DF2 force constants of an adsorbate by finite differences in our DFT code (96 atoms): 342 s on 16 vCPUs (Intel Xeon)."]}